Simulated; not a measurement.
{"formula": "ZrPt4In", "space_group": "Cmcm", "property": "electric field gradients and quadrupole couplings", "method": {"name": "r²SCAN", "program": "dft", "known_error": "These runs use's own PAW data, which differ from the ground state's."}, "notes": ["The gradients are for atoms at rest. Vzz is the tensor's principal value of largest size. A coupling is the size of eQVzz/h, for the isotope's tabulated quadrupole moment Q (Stone, IAEA, INDC(NDS)-0833, 2021). A site's number counts its element's sites in the structure's order.", "Spin–orbit coupling is left out, which can move the gradients at and beside Pt and In. In our tests it moved some heavy elements' by next to nothing, and Bi's in Bi₂Se₃ by over half."], "caution": "Some of these results are doubtful; see the notes after them.", "values": {"sites": {"Zr": {"Vzz_1e21_V_per_m2": 3.4, "asymmetry": 0.97, "isotope": "91Zr", "quadrupole_coupling_size_MHz": 14.5, "highest_NQR_line_MHz": 3.85}, "Pt1": {"Vzz_1e21_V_per_m2": -12.1, "asymmetry": 0.45, "Vzz_axis": "at 37° to its shortest bond (to Pt)"}, "Pt2": {"Vzz_1e21_V_per_m2": 11.4, "asymmetry": 0.71, "Vzz_axis": "along c (towards a neighbouring Zr)"}, "Pt3": {"Vzz_1e21_V_per_m2": -19.7, "asymmetry": 0.04, "Vzz_axis": "at 42° to its shortest bond (to In)"}, "In": {"Vzz_1e21_V_per_m2": -16.8, "asymmetry": 0.18, "isotope": "115In", "quadrupole_coupling_size_MHz": 313, "highest_NQR_line_MHz": 52.0}}}, "structure": {"cell": {"a": 4.018, "b": 18.914, "c": 5.601}, "sites": [["Zr", "4c", 0, 0.4198, 0.25], ["Pt", "4a", 0, 0, 0], ["Pt", "4c", 0, 0.5721, 0.25], ["Pt", "8f", 0, 0.1495, 0.0029], ["In", "4c", 0, 0.7285, 0.25]], "relaxed_in": "r²SCAN", "starting_structure": "a calculated one from the Alexandria database"}, "ground_state": {"method": "r²SCAN", "program": "dft", "energy_above_hull_meV_per_atom": 58, "magnetic_order": "none"}, "notes_on_the_results": {"notes": ["By Löwdin's projections in the DFT code, Pt1's d orbitals hold 9.00 electrons, and dxy + dx²−y² − (dxz + dyz)/2 − dz² is 0.00, with z along the axis of Vzz; Pt2's d orbitals hold 9.00 electrons, and dxy + dx²−y² − (dxz + dyz)/2 − dz² is +0.01, with z along the axis of Vzz; Pt3's d orbitals hold 9.04 electrons, and dxy + dx²−y² − (dxz + dyz)/2 − dz² is +0.04, with z along the axis of Vzz. These counts move charge from anions to cations, so they compare only between sites with like neighbours, and to about 0.03 electron. A positive imbalance makes Vzz more positive, but uneven p orbitals, which aren't counted, often outweigh it.", "The gradient at Pt1, Pt2 and Pt3 is what is left of large parts that cancel.", "At Zr and In, a coarser mesh of k-points may change the gradient by up to a quarter, or by 0.04 × 10²¹ V/m² where it is small.", "We haven't compared a gradient at Pt1, Pt2 and Pt3 with measurement, so the known error doesn't cover it.", "Where the asymmetry is near 1, Vzz's sign and axis say little."]}, "run_times": {"this_property": ["r²SCAN single point with electric field gradients (12 atoms, 972 k-points): 4.0 min on 4 vCPUs (Intel Xeon).", "r²SCAN single point with electric field gradients on a coarser k-mesh as a check (12 atoms, 450 k-points): 26 s on 4 vCPUs (Intel Xeon).", "r²SCAN single point (12 atoms, 450 k-points): 14 s on 16 vCPUs (AMD EPYC).", "Together these used 22 vCPU-minutes."]}}